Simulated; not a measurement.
{"formula": "BiTa7O19", "space_group": "P-6c2", "property": "band gap under pressure", "method": {"name": "r²SCAN, from cells of slightly less and more volume with the shape and atoms relaxed, at 0 K", "program": "dft", "known_error": "In our tests of r²SCAN on nine mostly stiff crystals without moments, the gap's dE/d ln V was on average 1.0 eV from the measured one and its dE/dP 7 meV per GPa, though a soft crystal's error per GPa can be many times that."}, "notes": ["The slopes leave out spin–orbit coupling, which can change them.", "The remaining notes are on the crystal's structure and ground state.", "With spin–orbit coupling a gap in r²SCAN is usually too narrow, so it needn't be nearer the real one than the gap without."], "caution": "The crystal's structure or ground state is in some doubt; see the notes after the results.", "structure": {"cell": {"a": 6.226, "c": 20.055}, "sites": [["Bi", "2a", 0, 0, 0], ["Ta", "2c", "1/3", "2/3", 0], ["Ta", "12l", 0.0265, 0.3341, 0.1564], ["O", "4g", 0, 0, 0.134], ["O", "4h", "1/3", "2/3", 0.1669], ["O", "6k", 0.0436, 0.2921, 0.25], ["O", "12l", 0.099, 0.3832, 0.0571], ["O", "12l", 0.4209, 0.0875, 0.6537]], "relaxed_in": "r²SCAN", "starting_structure": "a measured one from the Crystallography Open Database"}, "values": {"gap_slope_with_pressure_meV_per_GPa": 8.1, "gap_slope_with_log_volume_eV": -1.63, "least_direct_gap_slope_with_log_volume_eV": -2.17, "hydrostatic_bulk_modulus_GPa": 200}, "ground_state": {"method": "r²SCAN", "program": "dft", "energy_above_hull_meV_per_atom": 0, "band_gap_eV": 3.58, "band_gap_with_spin_orbit_eV": 3.26, "magnetic_order": "none"}, "notes_on_the_results": {"notes": ["With 2% less and more volume (steps of 0.02 in ln V), and the shape and atoms relaxed, the pressure changes by +4.13 and −3.88 GPa, which is a bulk modulus of 200 GPa. Each 1% of volume changes a by 0.33% and c by 0.34%.", "The r²SCAN gap changes by +33 meV when squeezed and by −33 meV when stretched, so dE/d ln V is −1.63 eV and dE/dP is 8.1 meV per GPa.", "The least direct gap changes by +41 meV when squeezed and by −46 meV when stretched, so its dE/d ln V is −2.17 eV and its dE/dP is 10.8 meV per GPa.", "The remaining notes are on the crystal's structure and ground state.", "The ground state's band edges weren't searched for again with spin–orbit coupling, so its gap with that may be too wide.", "Without spin–orbit coupling, a wide gap in r²SCAN of an oxide of Bi is typically within about 10% of the measured edge of absorption."]}, "run_times": {"this_property": ["r²SCAN relaxation in a fixed cell, 7 runs (54 atoms, 72 k-points): from 56 s (2 steps) to 3.5 min (8 steps) on 16 vCPUs, summing to 15 min.", "r²SCAN single point with band energies, 3 runs (54 atoms, 32 k-points, bands at 21 k-points): 46 to 68 s each on 16 vCPUs, summing to 2.9 min.", "Together these used 4.7 vCPU-hours."]}}